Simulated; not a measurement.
{"formula": "La2PdSn3", "space_group": "Cm", "property": "Mössbauer parameters", "of": {"nucleus": "119Sn"}, "method": {"name": "r²SCAN", "program": "dft", "known_error": "In our tests its isomer shifts missed 27 measured ones by 0.12 mm/s on average, and its splittings were typically a quarter off, and too large for tin(II)."}, "notes": ["The parameters are for atoms at rest. Velocities are for the γ ray of 23.87 keV. The splitting has the sign of eQVzz, for the excited level's tabulated quadrupole moment Q of −132 mb (Stone, IAEA, INDC(NDS)-0833, 2021). A site's number counts its element's sites in the structure's order.", "The isomer shift is against CaSnO₃ or SnO₂, from the density at the nucleus by a straight line that is fitted to the measured shifts of 27 sites. How well it ranks similar crystals hasn't been tested.", "Spin–orbit coupling is left out, which can move the gradients at and beside Sn. In our tests it moved some heavy elements' by next to nothing, and Bi's in Bi₂Se₃ by over half.", "Where the asymmetry is near 1, the signs and Vzz's axis say little."], "values": {"sites": {"Sn1": {"isomer_shift_mm_per_s": 2.08, "quadrupole_splitting_mm_per_s": 1.3, "Vzz_1e21_V_per_m2": -15.1, "asymmetry": 0.46, "Vzz_axis": "at 16° to its shortest bond (to Pd)"}, "Sn2": {"isomer_shift_mm_per_s": 2.07, "quadrupole_splitting_mm_per_s": 0.68, "Vzz_1e21_V_per_m2": -7.93, "asymmetry": 0.44, "Vzz_axis": "at 68° to its shortest bond (to Pd)"}, "Sn3": {"isomer_shift_mm_per_s": 1.97, "quadrupole_splitting_mm_per_s": 1.63, "Vzz_1e21_V_per_m2": 17.1, "asymmetry": 0.98}}, "mean_isomer_shift_mm_per_s": 2.04}, "structure": {"cell": {"a": 11.638, "b": 4.746, "c": 7.654, "beta": 130.59}, "sites": [["La", "2a", 0, 0, 0], ["La", "2a", 0.1163, 0, 0.6359], ["Pd", "2a", 0.3832, 0, 0.2128], ["Sn", "2a", 0.3878, 0, 0.5815], ["Sn", "2a", 0.6772, 0, 0.4099], ["Sn", "2a", 0.7437, 0, 0.0669]], "relaxed_in": "r²SCAN", "starting_structure": "a calculated one from the Alexandria database"}, "ground_state": {"method": "r²SCAN", "program": "dft", "energy_above_hull_meV_per_atom": 64, "magnetic_order": "none"}, "notes_on_the_results": {"notes": ["At Sn3 the asymmetry is so near 1 that the quadrupole splitting and Vzz have no sign.", "By Löwdin's projections, Sn1's valence shell holds 1.42 s and 2.78 p electrons, of which the p orbital along the axis of Vzz holds 1.07 electrons, and the two across it 0.85 each on average; Sn2's valence shell holds 1.39 s and 2.72 p electrons, of which the p orbital along the axis of Vzz holds 0.99 electrons, and the two across it 0.86 each on average; Sn3's valence shell holds 1.42 s and 2.83 p electrons, of which the p orbital along the axis of Vzz holds 0.82 electrons, and the two across it 1.00 each on average. These counts move charge from anions to cations, so they compare only between sites with like neighbours, and to about 0.03 electron. In our tests such counts followed large changes of a gradient, but not always those of about 10%. In a few test crystals an s electron was worth about +3.6 mm/s of shift, and a p electron −0.4."]}, "run_times": {"this_property": ["r²SCAN single point with electric field gradients, 2 runs (6 atoms): 23 s (1,176 k-points) and 39 s (2,673 k-points) on 16 vCPUs (AMD EPYC).", "r²SCAN single point (6 atoms, 576 k-points): 52 s on 4 vCPUs (AMD EPYC).", "Together these used 20 vCPU-minutes."]}}